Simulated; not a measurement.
{"formula": "CsBr", "space_group": "Pm-3m", "property": "the electronic and static permittivities, Born charges and optical vibrations at Γ", "method": {"name": "the dielectric response, starting from the crystal as relaxed in r²SCAN+rVV10", "program": "our DFT code", "run_in": "r²SCAN+rVV10", "as_run": ["Our DFT code calculated the response to a field by perturbation theory in r²SCAN, and the vibrations at Γ from displacements in r²SCAN+rVV10, for the relaxed crystal."], "by_quantity": ["birefringence: r²SCAN, of the electrons alone, at long wavelengths; in size", "electronic permittivity: r²SCAN", "refractive index: r²SCAN, of the electrons alone, at long wavelengths"], "in_general": "Perturbation theory gives the electronic permittivity and, except in most magnets, the Born charges. Where it can't take the ground state's functional, another stands in. Harmonic vibrations give the ions' part. Against measurements, r²SCAN's electronic permittivity was typically 5% off (HSE06's 2%), at worst 31% high or 66% low, and the top frequency 3%. Across 120 crystals, r²SCAN's static permittivity was typically 4% off below 20, and 21% above. Our DFT code gives the electrons' response and force constants. A repeat uses VASP. Our own scripts take slopes where runs give only forces or Berry phases, impose symmetry and sum rules, find the modes, and apply Gonze and Lee's formulas."}, "notes": ["Our DFT code calculated the response to a field by perturbation theory in r²SCAN, and the vibrations at Γ from displacements in r²SCAN+rVV10, for the relaxed crystal."], "values": {"electronic_permittivity": "2.95 (in r²SCAN)", "static_permittivity": 6.4, "refractive_index": "1.716 (in r²SCAN)", "birefringence": "0 (in r²SCAN)", "lowest_optical_vibration_at_Γ_in_cm⁻¹": 78, "highest_vibration_at_Γ_without_the_longitudinal_shift_in_cm⁻¹": 78, "highest_vibration_at_Γ_with_the_longitudinal_shift_in_cm⁻¹": 116}, "structure": {"cell": {"a": 4.261}, "sites": [["Cs", "1a", 0, 0, 0], ["Br", "1b", 0.5, 0.5, 0.5]], "relaxed_in": "r²SCAN+rVV10", "starting_structure": "a measured one from the Crystallography Open Database"}, "notes_on_the_results": {"notes": ["Electronic permittivity ε∞, with the ions held: 2.95. Well below the gap and above the vibrations, the mean gives a refractive index of 1.716.", "Born charges in e, as means over directions: Cs +1.30, Br −1.30.", "Static permittivity, with the ions free and the cell held: 6.43. The ions' part comes from the vibration at 78 cm⁻¹, whose kinetic energy is 62% Br and 38% Cs.", "Optical vibrations at Γ, without the longitudinal shift, in cm⁻¹: 78* (×3). Those marked * are infrared-active. With the field that a long polar wave brings, the highest frequency in any direction is 116 cm⁻¹."]}, "run_times": {"this_calculation": ["Our DFT code, r²SCAN+rVV10 finite-difference Γ-point phonons with their ground state (2 atoms, 108 k-points): 14 s on 4 vCPUs (Intel Xeon).", "Our DFT code, r²SCAN DFPT permittivity and Born charges with their ground state (2 atoms, 108 k-points, 144-point k-mesh for the field's response in a reduced basis): 25 s on 4 vCPUs (Intel Xeon Platinum 8488C).", "Together these used 2.6 vCPU-minutes."]}}